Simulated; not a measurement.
{"formula": "Ti2ZnIn", "space_group": "P4/mmm", "property": "Bader charges", "method": {"name": "r²SCAN, with Bader's analysis of the density", "program": "our DFT code", "known_error": "In our tests on over 100 crystals, our DFT code's and VASP's mean charges of an element differed by 0.01 e in the median, and by about 0.3 e at most, in perchlorates, where our DFT code's match a calculation with all the electrons."}, "notes": ["A Bader charge is not an oxidation state: in a salt it's usually smaller, and in an alloy it also counts how the atoms share the space.", "Our own script averages the atoms' charges, and gives any maximum of the density on a bond between two like atoms of a non-metal or metalloid to those atoms.", "Electrons between the atoms, as in an electride, count as an atom's unless the density has a maximum there.", "The remaining notes are on the crystal's structure and ground state.", "r²SCAN can give a metal moments that are too large, or that the real one lacks, and can choose the wrong order."], "structure": {"cell": {"a": 4.032, "c": 4.271}, "sites": [["Ti", "2e", 0, 0.5, 0.5], ["Zn", "1a", 0, 0, 0], ["In", "1c", 0.5, 0.5, 0]], "relaxed_in": "r²SCAN", "starting_structure": "a calculated one from the Alexandria database"}, "values": {"mean_charges_e": {"Ti": 0.92, "Zn": -0.87, "In": -0.97}, "mean_basin_volumes_Å3": {"Ti": 13.2, "Zn": 19.1, "In": 23.9}}, "ground_state": {"method": "r²SCAN", "program": "our DFT code", "energy_above_hull_meV_per_atom": 0, "magnetic_order": "antiferromagnetic"}, "run_times": {"this_property": ["Our DFT code, r²SCAN single point with Bader charges (8 atoms, 576 k-points, spin-polarised): 37 s on 4 vCPUs (AMD EPYC)."]}}